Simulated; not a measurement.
{"formula": "Sr2Co(SeO3)3", "space_group": "P-1", "property": "altermagnetism and spin splitting", "method": {"name": "r²SCAN+U (U = 2.3 eV on Co)", "program": "dft", "known_error": "Its classing of a given order agreed with a second analysis for all 137 antiferromagnets in our tests, so it is as sure as the calculated order and structure."}, "notes": ["The remaining notes are on the crystal's structure and ground state.", "In our tests on oxides, the gap in r²SCAN with a U missed measured ones by 0.5 eV on average, and was about as often too wide as too narrow.", "r²SCAN+U can choose the wrong magnetic order, or give one to a crystal that really has none."], "structure": {"cell": {"a": 7.343, "b": 7.659, "c": 8.749, "alpha": 103.37, "beta": 105.59, "gamma": 95.42}, "sites": [["Sr", "2i", 0.1262, 0.4845, 0.3053], ["Sr", "2i", 0.2539, 0.9106, 0.1102], ["Co", "2i", 0.4037, 0.6637, 0.745], ["Se", "2i", 0.134, 0.9162, 0.7048], ["Se", "2i", 0.2652, 0.3642, 0.9135], ["Se", "2i", 0.4027, 0.2102, 0.5427], ["O", "2i", 0.013, 0.1258, 0.1825], ["O", "2i", 0.0254, 0.2965, 0.8551], ["O", "2i", 0.1318, 0.6989, 0.5954], ["O", "2i", 0.2693, 0.5896, 0.9106], ["O", "2i", 0.3272, 0.3676, 0.116], ["O", "2i", 0.3356, 0.4204, 0.568], ["O", "2i", 0.3517, 0.9456, 0.8504], ["O", "2i", 0.3736, 0.7506, 0.3279], ["O", "2i", 0.4393, 0.1799, 0.3556]], "relaxed_in": "r²SCAN+U (U = 2.3 eV on Co)", "starting_structure": "a calculated one from the Materials Project"}, "values": {"is_altermagnet": false, "largest_spin_moment_within_a_sphere_μB": 2.6}, "ground_state": {"method": "r²SCAN+U", "program": "dft", "energy_above_hull_meV_per_atom": 0, "magnetic_order": "antiferromagnetic"}, "notes_on_the_results": {"notes": ["In the calculated order, spins are parallel out to 5.06 Å, and opposed in all of the Co–Co pairs at 5.54 Å and in all at 5.75 Å. The real crystal's pattern can be another.", "It isn't an altermagnet, since a translation takes one spin's atoms to the other's, which makes the two spins' bands the same at every k-point. None of the orders that were searched is one."]}}